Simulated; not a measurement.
{"formula": "BaNiF4", "space_group": "Cmc2_1", "property": "relaxed structure and ground state", "method": {"name": "r²SCAN", "program": "dft", "in_general": "The crystal is relaxed with density functional theory in a plane-wave PAW code, using r²SCAN, a meta-GGA functional, with spin. DFT starts from a learned potential's guess (PET-MAD or PET-OMat) where that lies near the starting structure, and from the starting structure too where the guess goes far. A few collinear magnetic orders are tried wherever a moment survives, and the relaxation keeps the starting symmetry unless such an order lowers it. All this is at 0 K, for perfectly ordered crystals, without zero-point energy, spin–orbit coupling, a Hubbard U or long-range dispersion forces."}, "structure": {"cell": {"a": 4.162, "b": 14.416, "c": 5.785}, "sites": [["Ba", "4a", 0, 0.1442, 0], ["Ni", "4a", 0, 0.4112, 0.0358], ["F", "4a", 0, 0.0815, 0.5381], ["F", "4a", 0, 0.3017, 0.2378], ["F", "4a", 0, 0.3308, 0.7654], ["F", "4a", 0, 0.4761, 0.3438]], "relaxed_in": "r²SCAN", "starting_structure": "a measured one from the Crystallography Open Database", "before_relaxation": {"space_group": "Cmc2_1", "cell": {"a": 4.159, "b": 14.492, "c": 5.808}, "sites": [["Ba", "4a", 0, 0.1458, 0], ["Ni", "4a", 0, 0.4122, 0.0363], ["F", "4a", 0, 0.0798, 0.5411], ["F", "4a", 0, 0.302, 0.2384], ["F", "4a", 0, 0.3329, 0.7665], ["F", "4a", 0, 0.4757, 0.3497]]}}, "values": {"volume_Å3_per_atom": 14.46, "density_g_per_cm3": 5.21, "formation_energy_eV_per_atom": -3.242, "cohesive_energy_eV_per_atom": 4.94, "band_gap_eV": 3.23, "least_direct_gap_eV": 3.23, "magnetic_order": "antiferromagnetic", "net_spin_moment_μB_per_formula_unit": 0.0, "largest_atomic_spin_moment_μB": 1.68}, "measured": ["Measured at an unlisted temperature: a = 4.159 Å, b = 14.492 Å and c = 5.808 Å (Kim et al., Journal of the American Chemical Society, 2010; COD 4103705). The relaxed volume is 0.8% smaller. In the measured cell, the relaxed fractional coordinates put every atom within 0.04 Å of its measured place."], "notes_on_the_results": {"notes": ["Relaxed BaNiF₄: space group Cmc2_1, 12 atoms in the primitive cell, 14.46 Å³ per atom, 5.21 g/cm³", "Neighbours: Ba has 11 F at 2.61 to 3.26 Å [2 more F at 3.76 Å]. Ni has 6 F at 1.95 to 2.08 Å [NiF₆ octahedron, angles 81 to 97°]. F1 has 2 Ni at 2.08 Å (174° apart) and 3 Ba (1 at 2.82, 1 at 3.24 and 1 at 3.26 Å). F2 has 1 Ni at 1.96 Å and 3 Ba (1 at 2.65 and 2 at 2.69 Å). F3 has 1 Ni at 1.95 Å and 3 Ba (2 at 2.61 and 1 at 3.01 Å). F4 has 2 Ni at 1.97 and 2.01 Å (152° apart) and 2 Ba at 2.86 Å. The shortest Ba–Ni distance is 3.49 Å and Ni–Ni 3.86 Å.", "Formation energy: −3.242 eV per atom, from bcc Ba (space group Im-3m), ferromagnetic fcc Ni (space group Fm-3m) and F₂ molecules.", "Magnetism: antiferromagnetic, with no net moment. Spins are opposed in all of the Ni–Ni pairs at 3.86 Å and in all at 4.16 Å. The spins form alternating (112) layers, 2.3 Å apart. The pairs that F bridges at over 140° are Ni–F–Ni at 3.86 Å (152°) and 4.16 Å (174°), all opposed. The moments within atomic spheres, whose radii are about 0.4 of each atom's shortest bond and so grow with it, are Ni ±1.68, F2 ±0.04, F3 ±0.04 μB.", "This is the lowest state found from nine collinear starts. On the structure relaxed from parallel spins, rougher runs with fewer k-points give the states these energies in meV per Ni, by the share of Ni–Ni pairs that are opposed: this order (all at 3.86 Å, all at 4.17 Å and half at 5.87 Å), −46; half at 3.86 Å, all at 4.17 Å and half at 5.87 Å, −39; none at 3.86 Å, all at 4.17 Å and half at 5.87 Å, −31; all at 3.86 Å, none at 4.17 Å and none at 5.87 Å, −17.2; parallel, 0. With each relaxed and with the full k-points, this state lies 49 meV per Ni below parallel spins. The list leaves out further states, from −17.1 up.", "Band gap (r²SCAN): 3.23 eV, direct. That is in the zone of the magnetic cell, which is twice as large as the crystal's primitive cell and folds its bands."]}, "run_times": {"this_calculation": ["r²SCAN single point, 12 runs: from 9 s (12 atoms, 36 k-points, spin-polarised, light settings) to 59 s (12 atoms, 216 k-points, spin-polarised) on 4 vCPUs, summing to 3.9 min.", "r²SCAN single point, 2 runs (24 atoms, spin-polarised): 9 s (18 k-points, light settings) and 25 s (120 k-points) on 16 vCPUs (Intel Xeon).", "r²SCAN relaxation (12 atoms, 48 k-points, spin-polarised, 6 steps): 25 s on 4 vCPUs (AMD EPYC).", "r²SCAN relaxation (24 atoms, 24 k-points, spin-polarised, 5 steps): 12 s on 16 vCPUs (Intel Xeon).", "r²SCAN single point with band energies, 2 runs (24 atoms, 120 k-points, spin-polarised): 32 s (bands at 25 k-points) and 1.8 min (bands at 85 k-points) on 16 vCPUs.", "Together these used 67 vCPU-minutes."]}}